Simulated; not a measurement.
{"formula": "Mn6(PO4)4·H2O", "space_group": "Cc", "property": "orbital make-up of the electronic states", "method": {"name": "r²SCAN+U (U = 1.7 eV on Mn), with Löwdin's projections of the states", "program": "our DFT code", "known_error": "In our tests on eleven compounds of Cr to Ni, VASP's U, which acts on other orbitals than our DFT code's, gave the d states 1 to 9 points more of the valence edge, in one made the lowest empty state another band's, and moved the d states' centre up by up to 0.4 eV and the anion's p down by up to 0.6 in the five where those were compared, while another choice of orbitals often changes a share by 10 to 60% of itself."}, "notes": ["Our DFT code projects the states on free atoms' orbitals, made orthogonal by Löwdin's method, and our own script averages over energy, so counts and shares are approximate.", "A shell's centre is the mean energy of the middle 80% of its filled states, over all its element's atoms, and its marks are the means around their 10% and 90% points. Its count includes its share of the bonds, so a formally empty shell has one too.", "What a shell has below the lowest energy that is counted, as in the 2s bands of N, O and F, is left out, so its count can be short.", "Energies are from the valence-band top, and states are counted down to −12 eV. A shell may have gaps between its marks, so its centre is a mean and needn't be a level. Weight in a distant band can pull a mark far out, and the centre too.", "The U lowers the filled states of the shell that it acts on and raises the empty ones, so these figures depend on its size.", "The shares of the highest filled and the lowest empty state are means over any states that are degenerate with them. Those within 0.3 eV can differ, since a flatter band nearby can outweigh that state.", "The remaining notes are on the crystal's structure and ground state.", "In our tests on oxides of divalent Mn or Ni, the gap in r²SCAN with a U was mostly too narrow, by up to 1.8 eV.", "r²SCAN+U can choose the wrong magnetic order, or give one to a crystal that really has none."], "caution": "Some of these results are doubtful; see the notes after them.", "structure": {"cell": {"a": 9.342, "b": 17.477, "c": 8.159, "beta": 92.68}, "sites": [["Mn", "4a", 0, 0.084, 0], ["Mn", "4a", 0.03, 0.4147, 0.0354], ["Mn", "4a", 0.2089, 0.1194, 0.3592], ["Mn", "4a", 0.2547, 0.2976, 0.586], ["Mn", "4a", 0.2947, 0.1877, 0.9322], ["Mn", "4a", 0.357, 0.6276, 0.6222], ["H", "4a", 0.527, 0.0771, 0.8873], ["H", "4a", 0.5107, 0.0748, 0.0751], ["P", "4a", 0.0793, 0.2546, 0.2341], ["P", "4a", 0.1769, 0.0506, 0.6697], ["P", "4a", 0.2515, 0.4687, 0.7699], ["P", "4a", 0.4725, 0.2396, 0.2882], ["O", "4a", 0.0589, 0.0835, 0.5496], ["O", "4a", 0.1011, 0.4971, 0.7115], ["O", "4a", 0.1255, 0.1855, 0.1292], ["O", "4a", 0.1369, 0.2587, 0.7881], ["O", "4a", 0.1386, 0.3307, 0.1725], ["O", "4a", 0.1425, 0.2356, 0.4071], ["O", "4a", 0.149, 0.0355, 0.1883], ["O", "4a", 0.1774, 0.0893, 0.8389], ["O", "4a", 0.2333, 0.4256, 0.9327], ["O", "4a", 0.3127, 0.412, 0.6441], ["O", "4a", 0.3175, 0.0657, 0.584], ["O", "4a", 0.3563, 0.464, 0.297], ["O", "4a", 0.407, 0.2531, 0.1134], ["O", "4a", 0.4149, 0.2392, 0.7354], ["O", "4a", 0.4157, 0.3072, 0.3901], ["O", "4a", 0.4249, 0.161, 0.3524], ["O", "4a", 0.4899, 0.1064, 0.9774]], "relaxed_in": "r²SCAN+U (U = 1.7 eV on Mn)", "starting_structure": "a measured one from the Crystallography Open Database"}, "values": {"filled_shells": {"Mn 3d": {"electrons_per_atom": 5.2, "centre_eV": -2.28, "lower_mark_eV": -5.0, "upper_mark_eV": -0.6}, "H 1s": {"electrons_per_atom": 0.4, "centre_eV": -8.24, "lower_mark_eV": -8.9, "upper_mark_eV": -5.4}, "P 3p": {"electrons_per_atom": 1.0, "centre_eV": -6.35, "lower_mark_eV": -7.2, "upper_mark_eV": -3.4}, "O 2p": {"electrons_per_atom": 5.1, "centre_eV": -4.2, "lower_mark_eV": -7.6, "upper_mark_eV": -1.5}}, "shares_within_0.3_eV_of_the_valence_band_top_percent": {"Mn 3d": 53, "O 2p": 43, "P 3p": 1, "the rest": 3}, "shares_within_0.3_eV_of_the_conduction_band_bottom_percent": {"H 1s": 6, "Mn 3d": 5, "O 2p": 3, "the rest": 85}, "shares_of_the_highest_filled_state_percent": {"Mn 3d": 53, "O 2p": 43, "the rest": 4}, "shares_of_the_lowest_empty_state_percent": {"H 1s": 6, "Mn 3d": 4, "O 2p": 1, "the rest": 89}}, "ground_state": {"method": "r²SCAN+U", "program": "our DFT code", "energy_above_hull_meV_per_atom": 0, "magnetic_order": "antiferromagnetic"}, "notes_on_the_results": {"notes": ["The rest of the states lies in shells that aren't named, such as most elements' outer s, or in no orbital, as between the atoms. At the conduction-band bottom it is so large that the named shells are a poor description. Most metals' empty p shells aren't projected on, so their neighbours' counts and shares take in part of that weight."]}, "run_times": {"this_property": ["Our DFT code, r²SCAN+U single point with density of states (58 atoms, 3×3×3 k-mesh, 7×7×7 k-mesh for the density of states, spin-polarised): 25 min on 16 vCPUs (AMD EPYC)."]}}